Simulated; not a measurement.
{"formula": "CdNiRhF6", "space_group": "P-31c", "property": "magnetic ground state among collinear orders", "method": {"name": "r²SCAN+U (U = 2.4 eV on Ni)", "program": "dft", "known_error": "On oxides and halides with a U in our tests, it told rightly whether a magnet has a net moment or is an antiferromagnet in 158 of 184, missed measured ordered moments by 0.3 μB on average, and gave an order to 10 of 11 that really have none. Its competing phases and elements may have used any of our builds. Put on one zero, their energies agreed within 0.13 meV per atom in nine of ten, but about one magnetic run in fifty ended in another state."}, "notes": ["The moments are spins alone, and a site's is that within a sphere whose radius is about 0.4 of its atom's shortest bond. That holds only a third to three quarters of a 4d or 5d ion's spin."], "caution": "Some of these results are doubtful; see the notes after them.", "structure": {"cell": {"a": 5.374, "c": 9.466}, "sites": [["Cd", "2b", 0, 0, 0], ["Ni", "2c", "1/3", "2/3", 0.25], ["Rh", "2d", "2/3", "1/3", 0.25], ["F", "12i", 0.0187, 0.3541, 0.1338]], "relaxed_in": "r²SCAN+U (U = 2.4 eV on Ni)", "starting_structure": "a calculated one from the Alexandria database"}, "values": {"magnetic_order": "ferrimagnetic", "kind_of_order_is_decided_in_this_method": false, "net_moment_μB_per_formula_unit": 1.0, "magnetisation_T": 0.099, "site_moments_μB": {"Ni": 1.75, "Rh": -0.71, "F": [0.04, 0.0]}, "list_of_orders_from_another_structure_or_filling": [{"order": "spins opposed in 1/3 of the Ni–Rh pairs at 3.09 Å and none at 4.75 Å", "energy_meV_per_magnetic_atom": -21}, {"order": "spins opposed in 1/3 of the Ni–Rh pairs at 3.09 Å and half at 4.75 Å", "energy_meV_per_magnetic_atom": -21}, {"order": "spins opposed in 2/3 of the Ni–Rh pairs at 3.09 Å and all at 4.75 Å", "energy_meV_per_magnetic_atom": -20}, {"order": "spins opposed in 1/3 of the Ni–Rh pairs at 3.09 Å and all at 4.75 Å", "energy_meV_per_magnetic_atom": -14.2}, {"order": "the ground state's order (spins opposed in all of the Ni–Rh pairs at 3.09 Å and all at 4.75 Å)", "energy_meV_per_magnetic_atom": -5.8}, {"order": "parallel spins", "energy_meV_per_magnetic_atom": 0}]}, "ground_state": {"method": "r²SCAN+U", "program": "dft", "energy_above_hull_meV_per_atom": 132}, "notes_on_the_results": {"notes": ["By their coarse meshes of k-points, the list's energies can be several meV off.", "The magnetic order is undecided, since the lowest states are too close to rank with confidence. One of them has opposed spins and no net moment, and the values are for another. Spins are opposed in all of the Ni–Rh pairs at 3.10 Å.", "This is the lowest state found from 19 collinear starts. The list's distances and energies, per Ni or Rh atom, are from rougher runs with fewer k-points, on the structure to which parallel spins first relaxed. With the two compared states relaxed and with the full k-points, this state lies 0.9 meV per Ni or Rh atom below parallel spins. The order that is lowest in the list has no final run to set against this one, so the pattern of the opposed spins is in doubt. The gap depends on the order: in r²SCAN+U and on the same k-points, another state, with opposed spins and no net moment, has a gap that is 0.12 eV wider. The list leaves out further states, from −14.1 up. In the list, the states at −5.8 and 0 are metals.", "The starting structure's symmetry leaves electrons in a partly filled degenerate level, which this order's lower symmetry splits. Parallel spins weren't found with the same distortion, so the small difference between the two may hold more than a coupling of the spins.", "A distortion to a lower symmetry strains the crystal by up to 2.6% and shifts atoms by up to 0.07 Å, which is averaged out in the structure that is given. Before that averaging, Rh has 6 F (2 at 2.02, 2 at 2.20 and 2 at 2.21 Å); Ni has 6 F (4 at 1.99 and 2 at 2.05 Å).", "The list is from before parallel spins gained 134 meV per Ni or Rh atom, so its differences hold much of that gain, and aren't couplings of the spins.", "The crystal has moments on Rh, which has no U, and in our tests on such compounds the gap in r²SCAN+U was typically a third of HSE06's.", "The ground state leaves out spin–orbit coupling, which is strong on Rh, and can change or remove the moments, and with them the order and any gap."]}}